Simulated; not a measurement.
{"formula": "Ti2RhGa", "space_group": "F-43m", "property": "orbital make-up of the electronic states", "method": {"name": "r²SCAN, with Löwdin's projections of the states", "program": "our DFT code", "known_error": "In our tests on 61 crystals, our DFT code and VASP agreed within 0.05 eV on a centre and 1 point on a share nine times in ten, but another choice of orbitals often changes a share by 10 to 60% of itself, and typically moves a centre by 0.1 eV, or by 0.3 for an early metal's d and 0.7 for a metal's p."}, "notes": ["Our DFT code projects the states on free atoms' orbitals, made orthogonal by Löwdin's method, and our own script averages over energy, so counts and shares are approximate.", "A shell's centre is the mean energy of the middle 80% of its filled states, over all its element's atoms, and its marks are the means around their 10% and 90% points. Its count includes its share of the bonds, so a formally empty shell has one too.", "Energies are from the Fermi level, and states are counted down to −12 eV, or −17 for Ti 3d, Ga 4s and Ga 4p. A shell may have gaps between its marks, so its centre is a mean and needn't be a level. Weight in a distant band can pull a mark far out, and the centre too.", "Densities of states are of both spins, and are converged to about 5%, except beside narrow peaks and in dips. Those at the Fermi level are averaged over about 0.1 eV, so beside a steep edge they take in its tail.", "The rest of the states lies in shells that aren't named, such as most elements' outer s, or in no orbital, as between the atoms. Most metals' empty p shells aren't projected on, so their neighbours' counts and shares take in part of that weight.", "The remaining notes are on the crystal's structure and ground state.", "r²SCAN can give a metal moments that are too large, or that the real one lacks, and can choose the wrong order."], "structure": {"cell": {"a": 6.21}, "sites": [["Ti", "4a", 0, 0, 0], ["Ti", "4c", 0.25, 0.25, 0.25], ["Rh", "4b", 0.5, 0.5, 0.5], ["Ga", "4d", 0.75, 0.75, 0.75]], "relaxed_in": "r²SCAN", "starting_structure": "a calculated one from the Open Quantum Materials Database"}, "values": {"filled_shells": {"Ti 3d": {"electrons_per_atom": 2.9, "centre_eV": -1.67, "lower_mark_eV": -4.3, "upper_mark_eV": -0.3}, "Rh 4d": {"electrons_per_atom": 8.3, "centre_eV": -2.99, "lower_mark_eV": -4.2, "upper_mark_eV": -1.5}, "Ga 4s": {"electrons_per_atom": 1.2, "centre_eV": -7.2, "lower_mark_eV": -8.3, "upper_mark_eV": -3.0}, "Ga 4p": {"electrons_per_atom": 2.7, "centre_eV": -2.92, "lower_mark_eV": -4.9, "upper_mark_eV": -0.9}}, "states_at_the_fermi_level_per_eV_per_atom": 0.61, "mean_states_per_eV_per_atom_in_ranges_from_the_fermi_level": {"−1.5 to 0 eV": 0.85, "−0.3 to 0 eV": 0.64, "0 to 0.3 eV": 0.6, "0 to 1.5 eV": 0.71}, "shares_at_the_fermi_level_percent": {"Ti 3d": 74, "Rh 4d": 17, "Ga 4p": 4, "the rest": 6}, "states_at_the_fermi_level_per_eV_per_atom_of_its_element": {"Ti 3d": 0.9, "Rh 4d": 0.4, "Ga 4s": 0.008, "Ga 4p": 0.086}}, "ground_state": {"method": "r²SCAN", "program": "our DFT code", "energy_above_hull_meV_per_atom": 54, "magnetic_order": "ferromagnetic"}, "notes_on_the_results": {"notes": ["Within 1.5 eV of the Fermi level the density of states, per eV and atom and averaged over about 0.1 eV, is highest (1.76) at the upper end of that range. Within 1.5 eV of the Fermi level it is lowest (0.086) at +0.65 eV."]}, "run_times": {"this_property": ["Our DFT code, r²SCAN single point with density of states (4 atoms, 10×10×10 k-mesh, 18×18×18 k-mesh for the density of states, spin-polarised): 62 s on 4 vCPUs (Intel Xeon)."]}}